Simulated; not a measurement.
{"formula": "Nb3AsN", "space_group": "Cmcm", "property": "Bader charges", "method": {"name": "r²SCAN, with Bader's analysis of the density", "program": "our DFT code", "known_error": "In our tests on over 100 crystals, our DFT code's and VASP's mean charges of an element differed by 0.01 e in the median, and by about 0.3 e at most, in perchlorates, where our DFT code's match a calculation with all the electrons."}, "notes": ["Sites are numbered by element in the order of the structure's list, and are given only where an element's atoms differ by 0.05 e or more.", "A Bader charge is not an oxidation state: in a salt it's usually smaller, and in an alloy it also counts how the atoms share the space.", "Our own script averages the atoms' charges, and gives any maximum of the density on a bond between two like atoms of a non-metal or metalloid to those atoms.", "Electrons between the atoms, as in an electride, count as an atom's unless the density has a maximum there."], "structure": {"cell": {"a": 3.364, "b": 10.716, "c": 8.077}, "sites": [["Nb", "4c", 0, 0.054, 0.25], ["Nb", "8f", 0, 0.3704, 0.0501], ["As", "4c", 0, 0.746, 0.25], ["N", "4a", 0, 0, 0]], "relaxed_in": "r²SCAN", "starting_structure": "a calculated one from the Open Quantum Materials Database"}, "values": {"mean_charges_e": {"Nb": 1.08, "As": -1.47, "N": -1.77}, "charges_of_unlike_sites_e": {"Nb1": 1.16, "Nb2": 1.04}, "mean_basin_volumes_Å3": {"Nb": 14.3, "As": 19.7, "N": 10.1}}, "ground_state": {"method": "r²SCAN", "program": "our DFT code", "energy_above_hull_meV_per_atom": 90, "magnetic_order": "none"}, "run_times": {"this_property": ["Our DFT code, r²SCAN single point with Bader charges (10 atoms, 600 k-points): 45 s on 4 vCPUs (Intel Xeon)."]}}